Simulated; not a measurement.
{"formula": "Sr2B5O9(OH)·H2O", "space_group": "P1", "property": "point defect", "of": {"defect": "interstitial H"}, "method": {"name": "r²SCAN supercell at one k-point, searched from several starting structures in PBEsol, corrected for its size, and set against HSE06's band edges", "program": "VASP 6.6.1, with our DFT code for the band edges and the permittivity, and pydefect 0.10.1 for the correction", "known_error": "Hydrogen's levels were 0.07 eV from measured ones on average in eight semiconductors, though in wide gaps it came out deep where a shallow state is also seen; formation energies were 0.5 eV off for Schottky and Frenkel pairs, nearly all in halides, and a like calculation of neutral oxygen vacancies was 0.8 eV off."}, "notes": ["Charges from +1 to −1 were calculated, in a supercell of 126 atoms whose images lie 11.2 Å apart. There, at one mean-value k-point, away from Γ, VASP relaxed ten defect structures with PBEsol, and then, with r²SCAN, the best at each charge that the defect held. A relaxation stops, often at its first step in the second functional, once it is predicted to gain under 4 meV more in the first or 8 meV in the second, and that gain is counted. One that runs out of steps may have up to 50 meV left. The size correction (after Kumagai and Oba) uses a static permittivity of 6.6 to 8.7 by axis.", "Only its likeliest places were calculated, so a lower one may have been missed. Only the nearest neighbours are listed, so longer bonds may be left out. HSE06 often makes so wide a gap too narrow, by a few tenths of an eV or, in the widest, by over 2 eV, so levels may lie further from one edge or both than is given, and one just inside the true gap may be missed. The edges' error also passes into the formation energies of charged states, and of those with a shallow or localised carrier.", "The remaining notes are on the crystal's structure and ground state.", "The gap in r²SCAN is typically 20 to 30% too narrow, by our tests."], "caution": "Some of these results are doubtful; see the notes after them.", "structure": {"cell": {"a": 6.495, "b": 6.512, "c": 11.329, "alpha": 88.33, "beta": 86.12, "gamma": 61.37}, "sites": [["Sr", "1a", 0, 0, 0], ["Sr", "1a", 0.0033, 0.813, 0.4759], ["Sr", "1a", 0.4132, 0.9532, 0.6879], ["Sr", "1a", 0.4126, 0.4544, 0.1946], ["H", "1a", 0.925, 0.6468, 0.7259], ["H", "1a", 0.9633, 0.2597, 0.2273], ["H", "1a", 0.8685, 0.2076, 0.7617], ["H", "1a", 0.8976, 0.7481, 0.2353], ["H", "1a", 0.9232, 0.9395, 0.7349], ["H", "1a", 0.9198, 1.0316, 0.233], ["B", "1a", 0.3119, 0.3432, 0.9563], ["B", "1a", 0.353, 0.1617, 0.4163], ["B", "1a", 0.4028, 0.4138, 0.7477], ["B", "1a", 0.4158, 0.9181, 0.2393], ["B", "1a", 0.4949, 0.6029, 0.9089], ["B", "1a", 0.493, 0.4109, 0.5218], ["B", "1a", 0.5301, 0.9153, 0.0144], ["B", "1a", 0.5754, 0.7247, 0.4329], ["B", "1a", 0.8715, 0.5236, 0.9949], ["B", "1a", 0.9055, 0.3313, 0.4746], ["O", "1a", 0.0163, 0.7919, 0.2487], ["O", "1a", 0.0963, 0.3571, 0.0148], ["O", "1a", 0.1381, 0.1691, 0.4789], ["O", "1a", 0.3097, 0.3139, 0.8276], ["O", "1a", 0.3185, 0.5623, 0.9772], ["O", "1a", 0.3363, 0.1367, 0.2852], ["O", "1a", 0.3727, 0.372, 0.4266], ["O", "1a", 0.3987, 0.3584, 0.6333], ["O", "1a", 0.4004, 0.881, 0.1228], ["O", "1a", 0.4413, 0.8475, 0.9156], ["O", "1a", 0.441, 0.6571, 0.5192], ["O", "1a", 0.497, 0.5499, 0.7811], ["O", "1a", 0.5033, 0.7252, 0.3109], ["O", "1a", 0.5109, 0.1457, 0.0079], ["O", "1a", 0.5511, 0.9525, 0.4603], ["O", "1a", 0.7306, 0.4449, 0.9512], ["O", "1a", 0.7499, 0.2541, 0.5118], ["O", "1a", 0.7867, 0.7529, 0.0234], ["O", "1a", 0.8305, 0.5535, 0.4344], ["O", "1a", 0.8507, 0.2111, 0.2076], ["O", "1a", 0.8512, 0.7934, 0.6846], ["O", "1a", 0.9887, 0.0471, 0.7706]], "relaxed_in": "r²SCAN", "starting_structure": "a measured one from the Crystallography Open Database"}, "values": {"host_band_gap_eV": 6.95, "stable_charges": [1, -1], "transition_levels": [{"charges": "+1/-1", "above_valence_band_eV": 4.01, "below_conduction_band_eV": 2.94}], "formation_energy_with_fermi_level_at_valence_band_top_eV": {"+1": -2.2, "-1": 5.82}, "formation_energy_with_fermi_level_in_mid_gap_eV": 1.27, "growth_for_these_energies": {"favours_the_defect": "most", "chemical_potentials_from_elements_at_0_K_eV": {"H": -0.71}, "in_equilibrium_with": ["H₂ gas at 1000 K and 1 bar"]}, "opposite_growth": {"chemical_potentials_from_elements_at_0_K_eV": {"H": -1.08}, "in_equilibrium_with": ["O₂ gas at 1000 K and 1 bar", "solid Sr₂B₅O₉(OH) from the Materials Project"], "adds_to_formation_energy_eV": 0.37}}, "ground_state": {"method": "r²SCAN", "program": "our DFT code", "energy_above_hull_meV_per_atom": 0, "magnetic_order": "none"}, "notes_on_the_results": {"notes": ["Aligned by the mean electrostatic potential, HSE06's valence-band top lies 0.86 eV below r²SCAN's, and its conduction-band bottom 0.36 eV above r²SCAN's, whose gap is 5.73 eV with the supercell's settings. Unless it is said below, a deep level stays put while those edges move, so its depth changes by that edge's shift.", "The level (+1/−1) takes more than one electron at once (negative U), and there the charge 0 lies 1.22 eV higher.", "At a charge of +1, it has 1 O at 1.01 Å, and one H atom has moved 0.9 Å off its site. At a charge of −1, it has 1 B at 1.27 Å.", "With the Fermi level at the valence-band top, the formation energy is 3.03 eV at a charge of 0. By these runs that charge is never stable.", "H₂ and O₂ are taken as no richer than at 1000 K and 1 bar, and all else is at 0 K. Steam and hydrogen's other gaseous compounds are counted only as solids at 0 K, so in a crystal that hydrogen reduces easily the true formation energy is higher. With the Fermi level less than 2.20 eV above the valence-band top, or less than 1.13 eV below the conduction-band bottom, its energy is below zero, so it would form until it had pushed the Fermi level back.", "Another form of this crystal is 4 meV per atom lower, so this one may be unstable to a distortion that this supercell can't hold."]}, "run_times": {"this_property": ["Our DFT code, r²SCAN single point (42 atoms, 24 k-points): 6 s on 16 vCPUs (AMD EPYC).", "Our DFT code, HSE06 single point with band energies (42 atoms, 18 k-points, bands at 2 k-points): 2.1 min on 16 vCPUs (AMD EPYC).", "Our DFT code, r²SCAN single point with band energies (42 atoms, 60 k-points, bands at 4 k-points): 10 s on 16 vCPUs (AMD EPYC).", "Our DFT code, r²SCAN DFPT Γ-point phonons, permittivity and Born charges with their ground state (42 atoms, 24 k-points, further k-points of its own for the field's response): 2.0 min on 16 vCPUs (AMD EPYC).", "pydefect, finite-size charge corrections, 11 runs: 2 to 3 s each on 4 vCPUs (AMD EPYC), summing to 24 s.", "Its runs, timed or not, include those on the perfect crystal, and any on an element, but not those behind its hull of competing phases."]}}